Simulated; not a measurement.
{"formula": "CaWON2", "space_group": "Pmc2_1", "property": "effective masses", "method": {"name": "r²SCAN without spin–orbit coupling or phonons, as the bare bands' conductivity masses, averaged over each edge's carriers at 300 K", "program": "The DFT code and BoltzTraP2 26.3.1", "known_error": "In our tests against HSE06 with spin–orbit coupling, r²SCAN's mean masses were 8% off for the electrons of 12 semiconductors and 13% off for the holes of nine, which were mostly too light."}, "notes": ["A carrier's mass is the harmonic mean over directions.", "The distance to the next band is the least at one k-point, among the states within 0.1 eV of the edge.", "Spin–orbit coupling on its heavy atoms can change the masses markedly.", "Coordinates of k are in the reciprocal axes of the conventional cell.", "The remaining notes are on the crystal's structure and ground state.", "The gap in r²SCAN is typically 20 to 30% too narrow, by our tests."], "values": {"electron_mass_mₑ": 1.7, "electron_masses_by_direction_mₑ": {"along a": 0.94, "along c": 1.5, "along b": 46}, "electron_density_of_states_mass_mₑ": 3.5, "effective_density_of_conduction_states_at_300_K_per_cm3": 1.7e+20, "conduction_bottom_at": "near k = (0, 0.27, 0)", "distance_to_the_next_conduction_band_eV": 0.52, "hole_mass_mₑ": 1.1, "hole_masses_by_direction_mₑ": {"along b": 1.1, "along a": 1.1, "along c": 1.1}, "hole_density_of_states_mass_mₑ": 2.5, "effective_density_of_valence_states_at_300_K_per_cm3": 9.8e+19, "valence_top_at": "zone-boundary point k = (0.5, 0.5, 0.5)", "distance_to_the_next_valence_band_eV": 0.0}, "structure": {"cell": {"a": 3.626, "b": 6.101, "c": 5.801}, "sites": [["Ca", "2a", 0, 0.1614, 0], ["W", "2b", 0.5, 0.3154, 0.4797], ["O", "2b", 0.5, 0.1027, 0.7203], ["N", "2a", 0, 0.2299, 0.4074], ["N", "2b", 0.5, 0.431, 0.1347]], "relaxed_in": "r²SCAN", "starting_structure": "a calculated one from the Open Quantum Materials Database"}, "ground_state": {"method": "r²SCAN", "program": "dft", "energy_above_hull_meV_per_atom": 0, "magnetic_order": "none"}, "notes_on_the_results": {"notes": ["Two bands meet at the valence top, to within 5 meV."]}, "run_times": {"this_property": ["r²SCAN single point with band energies, 3 runs (10 atoms, 72 k-points): from 7 s (bands at 2 k-points) to 18 s (bands at 81 k-points) on 4 vCPUs (AMD EPYC), summing to 40 s.", "r²SCAN single point with band energies, 4 runs (10 atoms, 72 k-points): from 7 s (bands at 257 k-points) to 11 s (bands at 320 k-points) on 16 vCPUs (AMD EPYC), summing to 37 s.", "BoltzTraP2, band interpolation and Boltzmann transport (10 atoms, 4 bands, 737 irreducible k-points): 37 s on 4 vCPUs (AMD EPYC).", "Together these used 15 vCPU-minutes."]}}